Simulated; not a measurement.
{"material": "amorphous In₇₇Ga₁₇Sn₆ oxide", "nominal_atomic_percent": {"Ga": 6.72, "In": 30.43, "O": 60.47, "Sn": 2.37}, "how_its_cells_were_made": "The learned potential PET-MAD-S 1.6 cooled 6 melts of about 101 atoms (starting temperature 2900 to 3700 K) at 64 to 250 K/ps, with its pressure corrected to DFT's, to 45% of their starting temperature, and then to 300 K in a few ps. VASP, in r²SCAN+rVV10 without spin, then relaxed each glass's atoms and volume at 0 K. Springs kept the hot anions from pairing. So fast a quench leaves more disorder than a real glass has, and the composition may really crystallise or unmix.", "cell": "Number 3 of 6. One cell's values scatter about the glass's.", "atoms_in_the_cell": {"Ga": 7, "In": 31, "O": 61, "Sn": 2}, "structure": {"method": "A learned potential's quench, last relaxed in r²SCAN+rVV10 by our DFT code.", "cubic_cell_side_angstrom": 10.963, "positions_angstrom": {"Ga": [[6.74, 1.71, 8.47], [7.15, 6.44, 7.78], [5.21, 2.22, 4.74], [6.96, 4.49, 10.35], [5.58, 8.22, 5.73], [2.39, 2.07, 3.0], [4.22, 0.03, 6.97]], "In": [[4.17, 5.02, 1.46], [3.93, 10.16, 10.79], [0.75, 8.88, 8.86], [6.67, 9.52, 8.82], [0.33, 5.86, 6.37], [4.89, 10.86, 3.17], [10.55, 10.88, 3.17], [9.61, 0.39, 8.36], [7.51, 8.88, 3.36], [9.01, 5.8, 2.22], [6.38, 5.43, 4.82], [8.95, 3.85, 7.21], [3.18, 7.36, 7.01], [4.59, 6.82, 9.96], [9.39, 8.94, 0.5], [1.69, 5.17, 9.25], [8.07, 0.66, 5.47], [0.66, 2.83, 5.38], [0.73, 7.75, 3.78], [4.21, 2.45, 10.65], [0.77, 0.05, 0.34], [9.65, 2.96, 10.92], [1.19, 10.72, 6.06], [9.63, 5.89, 9.68], [4.01, 3.73, 7.51], [8.49, 2.81, 3.11], [0.99, 4.44, 1.72], [4.31, 7.8, 2.57], [9.05, 8.5, 6.29], [3.14, 5.13, 4.72], [1.37, 7.6, 0.84]], "O": [[3.79, 9.74, 1.86], [5.52, 3.94, 0.37], [4.82, 3.81, 5.52], [0.08, 6.29, 2.26], [9.78, 1.56, 4.35], [2.72, 0.9, 10.37], [4.72, 8.81, 9.49], [10.04, 3.66, 1.99], [10.66, 9.65, 7.16], [5.6, 0.24, 8.19], [8.5, 7.8, 2.01], [4.24, 1.88, 3.16], [8.88, 9.92, 4.54], [7.89, 2.39, 1.08], [0.21, 9.18, 1.79], [1.38, 7.08, 8.05], [1.99, 9.23, 10.59], [10.36, 10.1, 9.88], [1.07, 1.14, 2.07], [9.37, 0.05, 1.34], [6.85, 10.72, 2.49], [8.35, 5.38, 0.3], [5.4, 8.89, 3.95], [4.73, 6.55, 5.77], [5.55, 3.03, 8.85], [0.22, 4.57, 10.71], [7.73, 4.76, 3.42], [10.13, 4.21, 5.54], [0.29, 1.51, 7.17], [2.07, 4.27, 6.41], [2.42, 7.12, 2.61], [4.03, 9.19, 6.41], [1.97, 6.79, 5.31], [3.7, 5.74, 8.33], [4.68, 5.59, 3.37], [1.89, 1.32, 4.73], [2.66, 3.3, 9.2], [8.07, 10.2, 7.23], [7.97, 1.01, 9.67], [5.15, 0.46, 5.34], [0.9, 9.72, 4.34], [8.86, 7.1, 8.05], [2.15, 10.49, 7.94], [6.28, 8.01, 7.46], [7.29, 7.55, 5.06], [10.68, 7.51, 10.42], [7.27, 4.99, 6.68], [3.35, 1.67, 7.24], [2.86, 3.37, 1.29], [2.68, 6.08, 10.93], [8.41, 3.8, 9.3], [8.15, 1.91, 7.19], [7.46, 9.52, 10.74], [5.17, 6.84, 0.99], [10.72, 4.88, 8.14], [0.07, 1.65, 9.87], [7.02, 2.13, 4.42], [10.21, 7.18, 5.17], [1.77, 3.81, 3.63], [5.4, 0.75, 0.21], [6.4, 5.95, 9.37]], "Sn": [[7.41, 0.46, 0.65], [1.8, 1.53, 8.62]]}}, "density": {"method": "The volume that VASP's r²SCAN+rVV10 gave after the learned potential's quench.", "known_error": "It was 4% from the measured density (root mean square) in 45 oxide glasses and dense films.", "g_per_cm3": 6.63}, "thermal_conductivity": {"method": "Calculated by the harmonic theory of Allen and Feldman, in r²SCAN+rVV10 without spin, by our plane-wave PAW DFT code. That relaxed the cell's atoms again at its volume, to 0.003 eV/Å, and found its force constants by perturbation theory, at 500 eV and Γ. They were interpolated to 4×4×4 wavevectors, with the long-ranged forces of the Born charges. A mode's diffusivity sums its couplings to the others by the heat flux, and we gave that sum's delta function a Gaussian's standard deviation of 0.99 meV, which is four spacings of the lower half of the modes. The modes have Bose–Einstein statistics, and the structure is frozen at every temperature. Anharmonicity, the long free paths of sound waves, any electrons' heat and a film's interfaces are left out.", "known_error": "It usually reads low, and it failed its check on films. For about 55 bulk oxide glasses at room temperature, it gave a median 0.8 of the measured value, and 0.65 to 1.1 for eight in ten. About a quarter of those were measured as diffusivities, which we multiplied by our own heat capacities. For 19 oxide and nitride films the median was 0.8 too, but that range was 0.5 to 1.6, and it predicted the changes between one laboratory's films no better than assuming none. In–Zn and In–Ga–Zn oxides read 0.45 to 0.75, and no oxide of Hf or Zr could be checked. Other temperatures are nearly unchecked, and the cold values can be much lower still, as Si₃N₄'s was at 100 K.", "at_300_k_w_per_m_k": 0.801, "along_x_y_and_z_at_300_k_w_per_m_k": [0.751, 0.784, 0.868], "by_temperature_w_per_m_k": {"100 K": 0.456, "150 K": 0.597, "200 K": 0.692, "250 K": 0.757, "300 K": 0.801, "400 K": 0.855, "500 K": 0.883, "600 K": 0.9}}, "dielectric_response": {"method": "Perturbation theory in r²SCAN+rVV10 by our DFT code, on a shifted 2×2×2 mesh, with the ions' part from the harmonic modes at Γ. One soft mode can dominate that part in a cell.", "known_error": "These weren't themselves checked against measurements. In 356 oxide cells both constants were a median 2% above those of a method in VASP, whose static constant erred by about 25% against measured oxides. That one was 1.6 to 1.8 times too high for five of nine films with much La or Zr, and only 0.4 to 0.6 of the four highest measured constants, those of Nb₂O₅, SrTa₂O₆, LaLuO₃ and a bismuth borate.", "electronic_dielectric_constant": 4.37, "static_dielectric_constant": 16.0, "mean_born_charges_e": {"Ga": 3.0, "In": 3.25, "O": -2.13, "Sn": 4.01}}, "notes_on_the_results": {"remarks": ["2 of the 6 melts showed Bragg peaks at first, and ended amorphous only when cooled again, faster."]}, "run_times": ["r²SCAN+rVV10 relaxation, perturbation theory with a field and Allen–Feldman sums in our DFT code (101 atoms): 669 s on 16 vCPUs (AMD EPYC)."]}